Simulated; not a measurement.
{"material": "amorphous Si₈₅P₁₅ oxide", "family": "silicate glasses and oxynitrides", "design": {"base": "Si", "second": "P", "second_percent": 15, "third": null, "third_percent": 0, "fourth": null, "fourth_percent": 0, "nitrogen": 0}, "nominal_atomic_percent": {"O": 67.48, "P": 4.88, "Si": 27.64}, "method": "The learned potential PET-MAD-S 1.6 cooled 6 melts of about 100 atoms (starting temperature 4200 to 4500 K) at 92 to 99 K/ps, with its pressure corrected to DFT's, to 45% of their starting temperature, and then to 300 K in a few ps. r²SCAN+rVV10 then relaxed each glass's atoms and volume at 0 K. Springs kept the hot anions from pairing. So fast a quench leaves more disorder than a real glass has, and the composition may really crystallise or unmix. VASP then calculated the cells in r²SCAN+rVV10 at one k-point, without spin. A cell counts as relaxed if no force is over 0.15 eV/Å. A learned potential proposes how the ions follow a strain or a field, and directions in which it slides are pinned. That can leave one cell's modulus a fifth too high. The moduli are Voigt's averages, an upper bound. Neighbours are counted within 1.32 times the cation's usual distance to its three nearest anions, and their means are over the cations. The mean bond length averages each kind of bond's median. The formation energy is from the elements' crystals and molecules, whose runs had their own cutoff and k-meshes, with no correction. The electrons' responses are plain r²SCAN's. The spectrum is of independent electrons on a finer mesh, with the empty bands raised by HSE06's shift. Tauc's line is fitted where α is 30,000 to 200,000 per cm, and no gap is given where it ends well below the cells' lowest transitions. The index is at 633 nm, from ε∞ in a finite field, with that spectrum's dispersion.", "check_against_measurements": {"summary": "Against measurements on dense films and bulk glasses of oxides and oxynitrides, this method's mean error, and its root-mean-square error in a change, were: density 1% low and 5% (45 cases); Young's modulus 18% low and 21% (29 cases); index 1% high and 3% (34 cases); dielectric constant κ 3% low and 37% (76 cases); Tauc gap 13% low and 23% (31 cases, and 1 with no value). Over amorphous materials of all sorts, they were 1% high and 2% for 50 bond lengths, and 1% high and 13% for 53 coordination numbers. No formation energy or thermal conductivity was compared.", "properties": {"density": {"bar": "met", "least_change_taken_as_resolved": "12%"}, "Young's modulus": {"bar": "missed, with an error in a change of 21% (23% among films), against a bar of 11% and 64% for predicting no change", "least_change_taken_as_resolved": "26%"}, "refractive index": {"bar": "missed, with an error in a change of 4.1% among films, against a bar of 3.5% and 19% for predicting no change", "least_change_taken_as_resolved": "7%"}, "dielectric constant κ": {"bar": "missed, with an error in a change of 37% (45% among films), against a bar of 15% and 90% for predicting no change", "least_change_taken_as_resolved": "57%"}, "Tauc gap": {"bar": "missed, with an error in a change of 23%, against a bar of 9% and 39% for predicting no change", "least_change_taken_as_resolved": "26%"}, "mean bond length": {"bar": "missed, with an error in a change of 2.7% among films, against a bar of 2% and 22% for predicting no change", "least_change_taken_as_resolved": "4%"}, "mean coordination number": {"bar": "missed, with an error in a change of 13% (15% among films), against a bar of 10% and 69% for predicting no change", "least_change_taken_as_resolved": "17%"}}}, "density_g_per_cm3": {"mean": 2.269, "standard_error": 0.05, "cells": 6}, "youngs_modulus_gpa": {"mean": 64.554, "standard_error": 4.315, "cells": 6}, "refractive_index": {"mean": 1.483, "standard_error": 0.002, "cells": 4}, "static_dielectric_constant": {"mean": 4.059, "standard_error": 0.058, "cells": 4}, "tauc_gap_ev": {"mean": 7.955, "standard_error": 0.111, "cells": 4}, "mean_coordination": {"mean": 4.036, "standard_error": 0.005, "cells": 6}, "mean_bond_length_angstrom": {"mean": 1.61, "standard_error": 0.002, "cells": 6}, "formation_energy_ev_per_atom": {"mean": -2.844, "standard_error": 0.013, "cells": 6}, "reuss_lower_bound_on_youngs_modulus_gpa": 55.886, "neighbours": {"O": {"P": {"number": 0.296, "median_distance_angstrom": 1.552}, "Si": {"number": 1.647, "median_distance_angstrom": 1.621}}, "P": {"O": {"number": 4.0, "median_distance_angstrom": 1.552}}, "Si": {"O": {"number": 4.042, "median_distance_angstrom": 1.621}}}, "spectrum": {"note": "Near and below the gap it includes the defect states that so fast a quench leaves.", "photon_energy_ev": [7.0, 7.5, 8.0, 8.5, 9.0, 9.5, 10.0, 10.5, 11.0], "epsilon_2": [0.012, 0.031, 0.052, 0.101, 0.207, 0.433, 0.795, 1.16, 1.54]}, "notes_on_the_results": {"remarks": ["HSE06's highest filled and lowest empty levels at Γ, which may be a defect's, lie 6.50, 6.23, 6.22, 5.70 eV apart in the cells. It puts the six levels on each side of the gap 1.14 eV further apart, on average, than r²SCAN does.", "Tauc's line is fitted to the cells' mean r²SCAN spectrum of independent electrons, raised by that much, where α is 30,000 to 200,000 cm⁻¹. α first reaches 10,000 cm⁻¹ at 7.90 eV and 100,000 cm⁻¹ at 9.40 eV.", "The cells' own indices are 1.485, 1.479, 1.478, 1.488, and those cells' mean density is 2.322 g/cm³."]}, "run_times": ["melt and quench on the learned potential PET-MAD-S 1.6 (with VASP's single points, to correct its pressure), 2 runs (98 atoms): 5,123 to 5,296 s each on 4 vCPUs (AMD EPYC).", "r²SCAN+rVV10 relaxation in VASP, 6 runs (98 to 102 atoms): 231 to 1,006 s each on 16 vCPUs (AMD EPYC, Intel Xeon).", "r²SCAN response to a field in VASP, 4 runs (98 to 102 atoms): 665 to 1,546 s each on 16 vCPUs (AMD EPYC, Intel Xeon).", "r²SCAN response to a field in VASP (again, by damped steps, as the Born charges had missed their sum rule), 2 runs (98 to 102 atoms): 1,224 to 2,846 s each on 16 vCPUs (AMD EPYC, Intel Xeon).", "r²SCAN+rVV10 force constants in VASP, 4 runs (98 to 102 atoms): 403 to 858 s each on 16 vCPUs (AMD EPYC, Intel Xeon).", "r²SCAN+rVV10 elastic constants in VASP, 6 runs (98 to 102 atoms): 728 to 1,436 s each on 16 vCPUs (AMD EPYC, Intel Xeon).", "HSE06 levels in VASP, 4 runs (98 to 102 atoms): 125 to 171 s each on 16 vCPUs (AMD EPYC, Intel Xeon).", "r²SCAN optical spectrum in VASP, 4 runs (98 to 102 atoms): 381 to 840 s each on 16 vCPUs (AMD EPYC).", "melt and quench on the learned potential PET-MAD-S 1.6, 4 runs (98 to 102 atoms): 2,750 to 7,714 s each on 4 vCPUs (AMD EPYC, Intel Xeon)."]}